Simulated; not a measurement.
{"formula": "TlHS4", "space_group": "P-1", "property": "spin–orbit splittings at the band edges", "method": {"name": "r²SCAN with spin–orbit coupling", "program": "dft", "known_error": "In our tests on 11 semiconductors with no atom heavier than tellurium, r²SCAN's split-off energies were typically 5% under the measured ones (in Carrier and Wei, arXiv:cond-mat/0403409), while its gaps are usually too narrow, and its spin splittings have had only one test against measurement (Sakano et al., arXiv:1205.3005)."}, "notes": ["The bands, and so the gap, were made self-consistent with spin–orbit coupling, with no atom moved.", "The crystal has an inversion, which with time reversal keeps every level twofold, so no band's spins are split.", "Coordinates of k are in the reciprocal axes of the conventional cell.", "The remaining notes are on the crystal's structure and ground state.", "The gap in r²SCAN+rVV10 is typically 20 to 30% too narrow, by our tests."], "caution": "The crystal's structure or ground state is in some doubt; see the notes after the results.", "structure": {"cell": {"a": 5.842, "b": 6.462, "c": 9.324, "alpha": 79.46, "beta": 77.22, "gamma": 57.38}, "sites": [["Tl", "2i", 0.2651, 0.274, 0.2931], ["H", "2i", 0.0992, 0.8444, 0.142], ["S", "2i", 0.1781, 0.1652, 0.6396], ["S", "2i", 0.3116, 0.8676, 0.0606], ["S", "2i", 0.4119, 0.3198, 0.6265], ["S", "2i", 0.3812, 0.4268, 0.828]], "relaxed_in": "r²SCAN+rVV10", "starting_structure": "a calculated one from the Alexandria database"}, "values": {"r²SCAN_gap_without_the_coupling_eV": 1.79, "r²SCAN_gap_with_the_coupling_eV": 1.77, "valence_top_at": "near k = (0.52, 0.42, −0.1)", "conduction_bottom_at": "Γ", "valence_spin_splitting_meV": 0, "valence_spin_splitting_coefficient_α_eV_Å": 0, "conduction_spin_splitting_meV": 0, "conduction_spin_splitting_coefficient_α_eV_Å": 0}, "ground_state": {"method": "r²SCAN+rVV10", "program": "dft", "energy_above_hull_meV_per_atom": 49, "magnetic_order": "none"}, "notes_on_the_results": {"notes": ["Without the coupling, neither edge is a threefold level that lies clear of the other bands, so no split-off energy is given.", "The remaining notes are on the crystal's structure and ground state.", "The crystal's relaxation moved far from the starting structure."]}, "run_times": {"this_property": ["r²SCAN single point (12 atoms, 40 k-points): 11 s on 4 vCPUs (Intel Xeon).", "r²SCAN single point (12 atoms, 144 k-points): 9 s on 16 vCPUs (Intel Xeon).", "r²SCAN single point with band energies, 2 runs (12 atoms, 40 k-points): 8 s (bands at 59 k-points) and 10 s (bands at 144 k-points) on 16 vCPUs (Intel Xeon).", "r²SCAN single point with band energies, 2 runs (12 atoms, 40 k-points): 13 s (bands at 25 k-points) and 15 s (bands at 30 k-points) on 4 vCPUs (Intel Xeon).", "r²SCAN+SOC single point with band energies (12 atoms, 40 k-points, with a search for the band edges over many further k-points): 11 s on 16 vCPUs (Intel Xeon).", "Together these used 13 vCPU-minutes."]}}